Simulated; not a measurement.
{"formula": "CuIn2", "space_group": "Fm-3m", "property": "Bader charges", "method": {"name": "r²SCAN, with Bader's analysis of the density", "program": "our DFT code", "known_error": "In our tests on over 100 crystals, our DFT code's and VASP's mean charges of an element differed by 0.01 e in the median, and by about 0.3 e at most, in perchlorates, where our DFT code's match a calculation with all the electrons."}, "notes": ["A Bader charge is not an oxidation state: in a salt it's usually smaller, and in an alloy it also counts how the atoms share the space.", "Our own script averages the atoms' charges, and gives any maximum of the density on a bond between two like atoms of a non-metal or metalloid to those atoms.", "Electrons between the atoms, as in an electride, count as an atom's unless the density has a maximum there."], "caution": "The crystal's structure or ground state is in some doubt; see the notes after the results.", "structure": {"cell": {"a": 6.295}, "sites": [["Cu", "4a", 0, 0, 0], ["In", "8c", 0.25, 0.25, 0.25]], "relaxed_in": "r²SCAN", "starting_structure": "a calculated one from the Alexandria database"}, "values": {"mean_charges_e": {"Cu": -0.47, "In": 0.24}, "mean_basin_volumes_Å3": {"Cu": 16.7, "In": 22.8}}, "ground_state": {"method": "r²SCAN", "program": "our DFT code", "energy_above_hull_meV_per_atom": 0, "magnetic_order": "none"}, "notes_on_the_results": {"notes": ["The remaining notes are on the crystal's structure and ground state.", "Learned potentials relaxed some other structures of this formula and put them higher, and DFT didn't calculate them, so one may still be lower."]}, "run_times": {"this_property": ["Our DFT code, r²SCAN single point with Bader charges (3 atoms, 15×15×15 k-mesh): 8 s on 4 vCPUs (AMD EPYC)."]}}